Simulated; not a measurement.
{"formula": "Sr2MgIrO6", "space_group": "Fm-3m", "property": "quasiparticle band gap", "method": {"name": "G₀W₀ from r²SCAN+U, without phonons or spin–orbit coupling", "program": "VASP 6.6.1", "known_error": "We have no test of this start against measurement, and in our tests on 16 magnetic insulators of 3d metals, G₀W₀ from r²SCAN missed the measured gap, mostly an optical one, by 0.35 eV on average and by 1.1 at worst, and was usually too narrow, but in one more, which r²SCAN leaves nearly without a gap, it was 2.3 eV too narrow."}, "notes": ["The remaining notes are on the crystal's structure and ground state.", "The magnetic orders were compared without spin–orbit coupling, which is strong on Ir, and can change which is lowest.", "r²SCAN can choose the wrong magnetic order, or give one to a crystal that really has none."], "caution": "The crystal's structure or ground state is in some doubt; see the notes after the results.", "structure": {"cell": {"a": 7.882}, "sites": [["Sr", "8c", 0.25, 0.25, 0.25], ["Mg", "4a", 0, 0, 0], ["Ir", "4b", 0.5, 0.5, 0.5], ["O", "24e", 0.2569, 0, 0]], "relaxed_in": "r²SCAN", "starting_structure": "a calculated one from the Materials Project"}, "values": {"band_gap_eV": null}, "ground_state": {"method": "r²SCAN", "program": "our DFT code", "energy_above_hull_meV_per_atom": 0, "band_gap_eV": 0.21, "band_gap_with_spin_orbit_eV": 0.27, "magnetic_order": "antiferromagnetic"}, "notes_on_the_results": {"notes": ["G₀W₀ gives no result, since VASP's run in r²SCAN+U ended with no gap, and so would screen the crystal as a metal.", "The remaining notes are on the crystal's structure and ground state.", "Without a U, the gap in r²SCAN of a compound with moments on an open d shell can be several times too narrow."]}, "run_times": {"this_property": ["VASP, ground state for G₀W₀, unfinished (20 atoms, 2 k-points): 2.6 min on 16 vCPUs (AMD EPYC)."]}}